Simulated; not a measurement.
{"formula": "MgCr2(PO4)2", "space_group": "P-1", "property": "orbital make-up of the electronic states", "method": {"name": "r²SCAN+U (U = 1 eV on Cr), with Löwdin's projections of the states", "program": "our DFT code", "known_error": "In our tests on eleven compounds of Cr to Ni, VASP's U, which acts on other orbitals than our DFT code's, gave the d states 1 to 9 points more of the valence edge, in one made the lowest empty state another band's, and moved the d states' centre up by up to 0.4 eV and the anion's p down by up to 0.6 in the five where those were compared, while another choice of orbitals often changes a share by 10 to 60% of itself."}, "notes": ["Our DFT code projects the states on free atoms' orbitals, made orthogonal by Löwdin's method, and our own script averages over energy, so counts and shares are approximate.", "A shell's centre is the mean energy of the middle 80% of its filled states, over all its element's atoms, and its marks are the means around their 10% and 90% points. Its count includes its share of the bonds, so a formally empty shell has one too.", "What a shell has below the lowest energy that is counted, as in the 2s bands of N, O and F, is left out, so its count can be short.", "Energies are from the valence-band top, and states are counted down to −12 eV. A shell may have gaps between its marks, so its centre is a mean and needn't be a level. Weight in a distant band can pull a mark far out, and the centre too.", "The U lowers the filled states of the shell that it acts on and raises the empty ones, so these figures depend on its size.", "The shares of the highest filled and the lowest empty state are means over any states that are degenerate with them. Those within 0.3 eV can differ, since a flatter band nearby can outweigh that state.", "The rest of the states lies in shells that aren't named, such as most elements' outer s, or in no orbital, as between the atoms. Most metals' empty p shells aren't projected on, so their neighbours' counts and shares take in part of that weight.", "The remaining notes are on the crystal's structure and ground state.", "In our tests on oxides, the gap in r²SCAN with a U missed measured ones by 0.5 eV on average, and was about as often too wide as too narrow.", "r²SCAN+U can choose the wrong magnetic order, or give one to a crystal that really has none.", "With a U, an order of the d orbitals can distort a crystal far more than it really does."], "caution": "The crystal's structure or ground state is in some doubt; see the notes after the results.", "values": {"filled_shells": {"Cr 3d": {"electrons_per_atom": 4.4, "centre_eV": -2.01, "lower_mark_eV": -6.3, "upper_mark_eV": -0.4}, "P 3p": {"electrons_per_atom": 1.1, "centre_eV": -7.77, "lower_mark_eV": -9.0, "upper_mark_eV": -4.9}, "O 2p": {"electrons_per_atom": 5.1, "centre_eV": -5.62, "lower_mark_eV": -9.0, "upper_mark_eV": -3.2}}, "shares_within_0.3_eV_of_the_valence_band_top_percent": {"Cr 3d": 76, "O 2p": 17, "P 3p": 1, "the rest": 6}, "shares_within_0.3_eV_of_the_conduction_band_bottom_percent": {"Cr 3d": 76, "O 2p": 12, "P 3p": 2, "the rest": 10}, "shares_of_the_highest_filled_state_percent": {"Cr 3d": 75, "O 2p": 19, "P 3p": 1, "the rest": 5}, "shares_of_the_lowest_empty_state_percent": {"Cr 3d": 75, "O 2p": 13, "P 3p": 2, "the rest": 11}}, "structure": {"cell": {"a": 5.015, "b": 9.02, "c": 13.887, "alpha": 91.07, "beta": 97.38, "gamma": 104.66}, "sites": [["Mg", "2i", 0.163, 0.3273, 0.1209], ["Mg", "2i", 0.2533, 0.8354, 0.6168], ["Cr", "1a", 0, 0, 0], ["Cr", "1g", 0, 0.5, 0.5], ["Cr", "2i", 0.3576, 0.7292, 0.2328], ["Cr", "2i", 0.3662, 0.7339, 0.0289], ["Cr", "2i", 0.3957, 0.2311, 0.5348], ["P", "2i", 0.1333, 0.9284, 0.3886], ["P", "2i", 0.2345, 0.4284, 0.8844], ["P", "2i", 0.377, 0.4267, 0.356], ["P", "2i", 0.4218, 0.9296, 0.8556], ["O", "2i", 0.0641, 0.3845, 0.7872], ["O", "2i", 0.1057, 0.368, 0.4018], ["O", "2i", 0.1565, 0.3203, 0.9675], ["O", "2i", 0.1637, 0.8104, 0.4655], ["O", "2i", 0.1693, 0.0559, 0.6148], ["O", "2i", 0.2102, 0.8842, 0.2924], ["O", "2i", 0.2119, 0.5907, 0.9142], ["O", "2i", 0.2183, 0.8771, 0.935], ["O", "2i", 0.2839, 0.8523, 0.7601], ["O", "2i", 0.3113, 0.1181, 0.1033], ["O", "2i", 0.3366, 0.0876, 0.4191], ["O", "2i", 0.3431, 0.3524, 0.2565], ["O", "2i", 0.3934, 0.6171, 0.5698], ["O", "2i", 0.4498, 0.5702, 0.1228], ["O", "2i", 0.456, 0.6043, 0.3558], ["O", "2i", 0.4774, 0.1064, 0.8606]], "relaxed_in": "r²SCAN+U (U = 1 eV on Cr)", "starting_structure": "a calculated one from the Materials Project"}, "ground_state": {"method": "r²SCAN+U", "program": "our DFT code", "energy_above_hull_meV_per_atom": 81, "magnetic_order": "antiferromagnetic"}, "notes_on_the_results": {"notes": ["The remaining notes are on the crystal's structure and ground state.", "The crystal's relaxation began in space group C2/c with 52 atoms in the primitive cell, and didn't keep that symmetry.", "The electrons with a U may settle in several states, and this is the lowest that a search found in this cell."]}, "run_times": {"this_property": ["Our DFT code, r²SCAN+U single point with density of states (104 atoms, 3×3×3 k-mesh, 168-point k-mesh for the density of states, spin-polarised): 85 min on 16 vCPUs (Intel Xeon)."]}}